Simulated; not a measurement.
{"series": "Ions by the loss of I from RuOₙI, in the gas", "what_changes": "the number of O ligands, n", "about": "These values are gathered from the members' own records, and the series may have further members that aren't given here. A pair of members is compared in the methods that have both. The methods disagree on it if two put it in opposite orders, each by more than any stated margin, and it's otherwise too close to tell if one is within that margin. Signs are counted likewise. A percentage is null where the mean size is within the margin. Agreement between methods doesn't show that they're right.", "quantities": [{"quantity": "the threshold at 0 K of dissociative attachment, with the electron on what is lost, in eV", "methods_and_checks": ["A threshold is the least energy that an electron has to bring for the parts at rest, with no barrier or resonance calculated, and a negative one means that the step gives out energy. Single points in PySCF, in a triple-zeta basis with diffuse functions (quadruple zeta for CCSD(T)), on ωB97X-D3(BJ) structures, with a shared spin–orbit shift and, unless the value is vertical, zero-point energy. A member may never have been made. Each ion has the lowest form that any start reached. Other isomers weren't searched for, and may lie lower. Thresholds of attachment aren't checked against measurements."], "members": [{"member": "e⁻ + RuI → Ru + I⁻", "note": "One determinant may give only part of the spin–orbit lowering of the free Ru, so thresholds that produce it may be too high.", "ωB97M-V": -0.2, "PBE0-D3(BJ)": -0.39, "r²SCAN-D4": -0.35, "B2GP-PLYP-D3(BJ)": -0.3, "CCSD(T)": -0.38}, {"member": "e⁻ + RuOI → RuO + I⁻", "note": "The doublet of RuOI lies too close to its quartet to be sure of its spin.", "ωB97M-V": -0.47, "PBE0-D3(BJ)": -0.42, "r²SCAN-D4": -0.38, "B2GP-PLYP-D3(BJ)": -0.34, "CCSD(T)": -0.43}, {"member": "e⁻ + RuO2I → RuO2 + I⁻", "note": "ωB97M-V is 0.39 eV from CCSD(T) for this value, so the main value is unsure.", "ωB97M-V": -1.04, "PBE0-D3(BJ)": -0.61, "r²SCAN-D4": -0.16, "B2GP-PLYP-D3(BJ)": -0.4, "CCSD(T)": -0.66}], "agreement": {"margin": 0.05, "all methods": {"on_each_member's_sign": {"agree": 3, "disagree": 0}, "on_each_pair's_order": {"agree": 0, "disagree": 2, "too_close_to_tell": 1}}, "PBE0-D3(BJ) against ωB97M-V": {"on_each_member's_sign": {"agree": 3, "disagree": 0}, "on_each_pair's_order": {"agree": 2, "disagree": 0, "too_close_to_tell": 1}, "mean_difference": 0.0967, "mean_absolute_difference_as_percent_of_the_mean_size": 39.2, "mean_absolute_difference_in_changes_between_members_as_percent_of_their_mean_size": 73.8}, "r²SCAN-D4 against ωB97M-V": {"on_each_member's_sign": {"agree": 3, "disagree": 0}, "on_each_pair's_order": {"agree": 0, "disagree": 2, "too_close_to_tell": 1}, "mean_difference": 0.273, "mean_absolute_difference_as_percent_of_the_mean_size": 65.5, "mean_absolute_difference_in_changes_between_members_as_percent_of_their_mean_size": 122.6}, "B2GP-PLYP-D3(BJ) against ωB97M-V": {"on_each_member's_sign": {"agree": 3, "disagree": 0}, "on_each_pair's_order": {"agree": 2, "disagree": 0, "too_close_to_tell": 1}, "mean_difference": 0.223, "mean_absolute_difference_as_percent_of_the_mean_size": 50.9, "mean_absolute_difference_in_changes_between_members_as_percent_of_their_mean_size": 88.1}, "CCSD(T) against ωB97M-V": {"on_each_member's_sign": {"agree": 3, "disagree": 0}, "on_each_pair's_order": {"agree": 2, "disagree": 0, "too_close_to_tell": 1}, "mean_difference": 0.08, "mean_absolute_difference_as_percent_of_the_mean_size": 35.1, "mean_absolute_difference_in_changes_between_members_as_percent_of_their_mean_size": 66.7}}}, {"quantity": "the threshold at 0 K of dissociative ionisation, in eV", "methods_and_checks": ["A threshold is the least energy that an electron has to bring for the parts at rest, with no barrier or resonance calculated, and a negative one means that the step gives out energy. Single points in PySCF, in a triple-zeta basis with diffuse functions (quadruple zeta for CCSD(T)), on ωB97X-D3(BJ) structures, with a shared spin–orbit shift and, unless the value is vertical, zero-point energy. A member may never have been made. Each ion has the lowest form that any start reached. Other isomers weren't searched for, and may lie lower. The check that follows covers only the members that are marked as within it. On 16 measured thresholds of dissociative ionisation (of halomethanes, three hydrides and three carbonyls), ωB97M-V is off by a mean of 0.25 eV (2.1%), which passes the limit of 3% that was set beforehand, as do its trends."], "members": [{"member": "e⁻ + RuI → Ru⁺ + I + 2 e⁻", "note": "The spin–orbit shift, which is only rough for a transition metal's ions, is 0.42 eV for this value. One determinant may give only part of the spin–orbit lowering of the free Ru⁺, so thresholds that produce it may be too high.", "ωB97M-V": 9.6, "PBE0-D3(BJ)": 9.89, "r²SCAN-D4": 10.17, "B2GP-PLYP-D3(BJ)": 9.77, "CCSD(T)": 9.77}, {"member": "e⁻ + RuOI → RuO⁺ + I + 2 e⁻", "note": "The methods disagree on the spin of RuO⁺: the quartet is lower in PBE0-D3(BJ) and r²SCAN-D4, by up to 0.39 eV. The relaxed RuO⁺ is taken as the doublet in every method. The spin–orbit shift, which is only rough for a transition metal's ions, is 0.35 eV for this value. Its own record has more doubts.", "ωB97M-V": 10.79, "PBE0-D3(BJ)": 11.36, "r²SCAN-D4": 11.76, "B2GP-PLYP-D3(BJ)": 11.02, "CCSD(T)": 11.04}, {"member": "e⁻ + RuO2I → RuO2⁺ + I + 2 e⁻", "note": "The spin–orbit shift, which is only rough for a transition metal's ions, is 0.32 eV for this value.", "ωB97M-V": 11.95, "PBE0-D3(BJ)": 12.25, "r²SCAN-D4": 12.39, "B2GP-PLYP-D3(BJ)": 12.61, "CCSD(T)": 12.12}], "agreement": {"margin": 0.05, "all methods": {"on_each_member's_sign": {"agree": 3, "disagree": 0}, "on_each_pair's_order": {"agree": 3, "disagree": 0}}, "PBE0-D3(BJ) against ωB97M-V": {"on_each_member's_sign": {"agree": 3, "disagree": 0}, "on_each_pair's_order": {"agree": 3, "disagree": 0}, "mean_difference": 0.387, "mean_absolute_difference_as_percent_of_the_mean_size": 3.6, "mean_absolute_difference_in_changes_between_members_as_percent_of_their_mean_size": 11.9}, "r²SCAN-D4 against ωB97M-V": {"on_each_member's_sign": {"agree": 3, "disagree": 0}, "on_each_pair's_order": {"agree": 3, "disagree": 0}, "mean_difference": 0.66, "mean_absolute_difference_as_percent_of_the_mean_size": 6.1, "mean_absolute_difference_in_changes_between_members_as_percent_of_their_mean_size": 22.6}, "B2GP-PLYP-D3(BJ) against ωB97M-V": {"on_each_member's_sign": {"agree": 3, "disagree": 0}, "on_each_pair's_order": {"agree": 3, "disagree": 0}, "mean_difference": 0.353, "mean_absolute_difference_as_percent_of_the_mean_size": 3.3, "mean_absolute_difference_in_changes_between_members_as_percent_of_their_mean_size": 20.9}, "CCSD(T) against ωB97M-V": {"on_each_member's_sign": {"agree": 3, "disagree": 0}, "on_each_pair's_order": {"agree": 3, "disagree": 0}, "mean_difference": 0.197, "mean_absolute_difference_as_percent_of_the_mean_size": 1.8, "mean_absolute_difference_in_changes_between_members_as_percent_of_their_mean_size": 3.4}}}, {"quantity": "the threshold at 0 K of dissociative attachment, with the electron on what remains, in eV", "methods_and_checks": ["A threshold is the least energy that an electron has to bring for the parts at rest, with no barrier or resonance calculated, and a negative one means that the step gives out energy. Single points in PySCF, in a triple-zeta basis with diffuse functions (quadruple zeta for CCSD(T)), on ωB97X-D3(BJ) structures, with a shared spin–orbit shift and, unless the value is vertical, zero-point energy. A member may never have been made. Each ion has the lowest form that any start reached. Other isomers weren't searched for, and may lie lower. Thresholds of attachment aren't checked against measurements."], "members": [{"member": "e⁻ + RuI → Ru⁻ + I", "note": "The spin–orbit shift, which is only rough for a transition metal's ions, is 0.28 eV for this value. One determinant may give only part of the spin–orbit lowering of the free Ru⁻, so thresholds that produce it may be too high.", "ωB97M-V": 1.77, "PBE0-D3(BJ)": 1.8, "r²SCAN-D4": 1.82, "B2GP-PLYP-D3(BJ)": 1.76, "CCSD(T)": 1.53}, {"member": "e⁻ + RuOI → RuO⁻ + I", "note": "The doublet of RuOI lies too close to its quartet to be sure of its spin. In the reference determinant of B2GP-PLYP-D3(BJ), RuO⁻ is a mixture of spins (⟨S²⟩ is 4.10, against 3.75 for a pure quartet), which makes B2GP-PLYP-D3(BJ) less sure.", "ωB97M-V": 1.14, "PBE0-D3(BJ)": 1.37, "r²SCAN-D4": 1.36, "B2GP-PLYP-D3(BJ)": 1.4, "CCSD(T)": 1.06}, {"member": "e⁻ + RuO2I → RuO2⁻ + I", "note": "ωB97M-V is 0.40 eV from CCSD(T) for this value, so the main value is unsure.", "ωB97M-V": -0.38, "PBE0-D3(BJ)": 0.08, "r²SCAN-D4": 0.47, "B2GP-PLYP-D3(BJ)": 0.4, "CCSD(T)": 0.01}], "agreement": {"margin": 0.05, "all methods": {"on_each_member's_sign": {"agree": 2, "disagree": 1}, "on_each_pair's_order": {"agree": 3, "disagree": 0}}, "PBE0-D3(BJ) against ωB97M-V": {"on_each_member's_sign": {"agree": 2, "disagree": 1}, "on_each_pair's_order": {"agree": 3, "disagree": 0}, "mean_difference": 0.24, "mean_absolute_difference_as_percent_of_the_mean_size": 21.9, "mean_absolute_difference_in_changes_between_members_as_percent_of_their_mean_size": 20.0}, "r²SCAN-D4 against ωB97M-V": {"on_each_member's_sign": {"agree": 2, "disagree": 1}, "on_each_pair's_order": {"agree": 3, "disagree": 0}, "mean_difference": 0.373, "mean_absolute_difference_as_percent_of_the_mean_size": 34.0, "mean_absolute_difference_in_changes_between_members_as_percent_of_their_mean_size": 37.2}, "B2GP-PLYP-D3(BJ) against ωB97M-V": {"on_each_member's_sign": {"agree": 2, "disagree": 1}, "on_each_pair's_order": {"agree": 3, "disagree": 0}, "mean_difference": 0.343, "mean_absolute_difference_as_percent_of_the_mean_size": 31.9, "mean_absolute_difference_in_changes_between_members_as_percent_of_their_mean_size": 36.7}, "CCSD(T) against ωB97M-V": {"on_each_member's_sign": {"agree": 2, "disagree": 0, "too_close_to_tell": 1}, "on_each_pair's_order": {"agree": 3, "disagree": 0}, "mean_difference": 0.0233, "mean_absolute_difference_as_percent_of_the_mean_size": 21.6, "mean_absolute_difference_in_changes_between_members_as_percent_of_their_mean_size": 29.3}}}]}